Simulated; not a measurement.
{"subject": "Segregation of Sc in place of Al to the coincidence interface of Al3Sc(111) with two sheets of graphene", "series": ["Guests in place of Al at the coincidence interface of Al3Sc(111) with two sheets of graphene, in which the guest changes", "Sc in place of Al at the interfaces of Al3Sc (L12), in which the other material or the faces that meet changes"], "method": "Plane-wave PAW r²SCAN+rVV10, at a cutoff of 390 eV, with no spin–orbit coupling, zero-point energy or entropy. The periodic cell has 136 sites and one guest for every 0.87 nm² of the interface, 10.0 Å from its images. Its size is fixed, and its second interface, whose atoms are held, is 15.6 Å away across the Al3Sc. The learned potential PET-MAD proposed forms at the interface from 30 starts. r²SCAN+rVV10 relaxed 5 of those forms, mostly the likeliest to be lowest. The perfect crystal, in a cell of 108 sites, was searched likewise. A guest beside a vacancy wasn't tried, and a large one may lie lower there. Nor was it tried on the sites of the C or inside that, where it may lie lower. Relaxations ran to 0.015 eV/Å, looser than the program's default, on 4 k-points with a Gaussian smearing of 0.25 eV. Each energy is a single point on 28 k-points, at a smearing of 0.15 eV, with a search for lower electronic states, extrapolated to no smearing. In those the program solves a few k-points and interpolates to the rest, which isn't its default, and the search's trials take a coarser mesh. The other cells' meshes are about as dense. The other methods are such single points on r²SCAN+rVV10's lowest structures, scaled to their own volume of Al3Sc: rev-vdW-DF2 (390 eV, lengths × 1.0035) and RPBE+D4 (390 eV, lengths × 0.9961). Neighbours are an element's atoms up to 1.25 times as far as its nearest. A segregation energy is a form's energy less that of the guest's lowest form in the perfect crystal, so a negative one means that the interface binds it. Whether the guest would dissolve or precipitate isn't tested.", "known_errors": "In our tests on 6 cases at interfaces, twice the area moved the lowest segregation energy by 0.04 eV on average (8% of the mean size, and at most 0.11 eV), and the change in the work of separation by 0.07 eV on average (8% of the mean size, and at most 0.18 eV). Harder searches on other potentials found a form over 0.05 eV lower, in the bulk or at the interface, in none of 20 random cases, and on the faces in 4 of 20. None of those tests had a compound wire or SiO2. ", "lab_check": "Too few measurements could be compared to pass or fail our segregation energies at interfaces. Against the only one, a loosely measured enthalpy at Al's interface with Al₂O₃, r²SCAN bound the guest too weakly, by 57% of the measured size.", "clean_interface": {"method": "r²SCAN+rVV10", "surface_cells_of_wire_and_partner": [3, 16], "angle_between_their_shortest_lattice_vectors_deg": 30.0, "wire_strain_percent": 0, "partner_principal_strains_percent": [1.8, 1.8], "wire_thickness_A": 15.6, "partner_thickness_A": 7.0, "wire_atoms_in_a_full_layer": 12, "wire_atoms_added_at_the_interface": 0, "wires_outer_layers": [{"atoms": 12, "spacing_from_the_partners_first_layer_A": 3.65}], "pairs_across_the_interface": {"Al-C": {"shortest_A": 3.61}, "Sc-C": {"shortest_A": 3.73}}, "work_of_separation_J_m2": 0.34, "work_of_parting_one_layer_within_the_wire_J_m2": 2.62, "found_by": "learned potentials' searches over translations and the number of the wire's formula units, with the lowest forms relaxed in r²SCAN+rVV10. The orientation and termination were chosen, and the interface was kept sharp."}, "in_the_perfect_crystal": [{"form": "in place of Al", "r²SCAN+rVV10": {"site_without_the_guest": {"neighbours": "4 Sc at a mean 2.89 Å and 8 Al at a mean 2.89 Å", "Voronoi_volume_A3": 17.0}, "guest_to_neighbours_A": {"Al": [2.9, 2.9, 2.9, 2.9, 2.9, 2.9, 2.9, 2.9], "Sc": [2.97, 2.97, 2.97, 2.97]}, "guest_Voronoi_volume_A3": 17.7, "largest_move_of_the_host_A": 0.08, "guest_Bader_charge_e": 1.21, "guest_Hirshfeld_moment_muB": 0.0}, "rev-vdW-DF2": {"guest_Hirshfeld_moment_muB": 0.0}, "RPBE+D4": {"guest_Hirshfeld_moment_muB": 0.0}}], "at_the_interface": [{"form": "in place of Al, 0.6 Å from the plane", "such_places_per_nm2": 3.47, "r²SCAN+rVV10": {"site_without_the_guest": {"neighbours": "6 Al at a mean 2.90 Å, 3 Sc at a mean 2.93 Å and 12 C at a mean 4.26 Å", "Voronoi_volume_A3": 21.3}, "guest_off_that_site_A": 1.21, "guest_to_neighbours_A": {"C": [2.68, 2.69, 2.7, 2.7, 2.71, 2.71], "Al": [3.11, 3.11, 3.12, 3.13], "Sc": [3.19, 3.19, 3.94]}, "guest_Voronoi_volume_A3": 21.0, "largest_move_of_the_host_A": 0.17, "guest_Bader_charge_e": 1.3, "guest_Hirshfeld_moment_muB": 0.44, "segregation_energy_eV": -1.2}, "rev-vdW-DF2": {"guest_Hirshfeld_moment_muB": 0.0}, "RPBE+D4": {"guest_Hirshfeld_moment_muB": 0.21}}], "lowest_form": {"segregation_energy_eV": {"r²SCAN+rVV10": -1.2, "rev-vdW-DF2": -0.95, "RPBE+D4": -1.02}, "agreement": "The methods agree on the sign. In r²SCAN+rVV10, rev-vdW-DF2 and RPBE+D4 the interface binds the guest. They span 0.25 eV, or 21% of the largest."}, "cohesion": {"method": "The cell is parted between its two materials by 13 Å of vacuum, with a dipole correction, and relaxed. The change in the work of separation is the guest's energy on the faces less that in its lowest form at the interface (Rice and Wang's measure), so a positive one strengthens it and a negative one embrittles it. This is ideal brittle parting, with no plasticity, and it matters only as far as the guest gathers there. r²SCAN+rVV10 relaxed 3 of the potential's forms on the faces. The two materials stay joined at the cell's second interface.", "lab_check": "This sort missed its lab check, of the sign of a guest's effect on adhesion. With the guest in the lowest form that counted on either face, r²SCAN (in some cases r²SCAN+rVV10) had the right sign in 12 of 13 cases where it lowers a measured adhesion, and in 6 of 11 where it raises one (3 of 11 before we found values on oxides' faces unsound, and stopped counting them). With the guest kept on the wire's face those were 9 of 13 and 9 of 11. Most of the measurements are loose, and a bare face can be far more reactive than a real one.", "with_the_guest_on_the_face_of_the_wire": {"form": "in place of Al, 0.3 Å beyond the outermost plane of the face of Al3Sc", "r²SCAN+rVV10": {"site_without_the_guest": {"neighbours": "6 Al at a mean 2.91 Å and 3 Sc at a mean 2.94 Å"}, "guest_off_that_site_A": 0.34, "guest_to_neighbours_A": {"Al": [2.94, 2.95, 2.99, 2.99, 3.19, 3.19], "Sc": [2.97, 2.98, 3.27]}, "largest_move_of_the_host_A": 0.18, "guest_Bader_charge_e": 1.13, "guest_Hirshfeld_moment_muB": 0.51, "change_in_work_function_eV": -0.28, "segregation_energy_eV": -0.63}, "rev-vdW-DF2": {"guest_Hirshfeld_moment_muB": 0.0}, "RPBE+D4": {"guest_Hirshfeld_moment_muB": 0.27}, "change_in_work_of_separation_eV_per_guest": {"r²SCAN+rVV10": 0.57, "rev-vdW-DF2": 0.58, "RPBE+D4": 0.21}, "at_this_coverage": {"r²SCAN+rVV10": {"J_m2": 0.11, "percent_of_the_clean_work": 31.0}}, "agreement": "The methods agree on the sign. In r²SCAN+rVV10, rev-vdW-DF2 and RPBE+D4 it raises the work of separation of the interface. They span 0.37 eV, or 64% of the largest."}, "with_the_guest_on_the_face_of_the_other_material": {"form": "2.0 Å beyond the outermost plane of the face of C, with one Al site left empty on the other face", "r²SCAN+rVV10": {"site_without_the_guest": {"neighbours": "6 Al at a mean 2.91 Å and 3 Sc at a mean 2.94 Å"}, "guest_to_neighbours_A": {"C": [2.46, 2.46, 2.47, 2.48, 2.48, 2.48]}, "largest_move_of_the_host_A": 0.21, "guest_Bader_charge_e": 0.92, "guest_Hirshfeld_moment_muB": 1.53, "change_in_work_function_eV": -1.2, "segregation_energy_eV": 2.82}, "rev-vdW-DF2": {"guest_Hirshfeld_moment_muB": 1.51}, "RPBE+D4": {"guest_Hirshfeld_moment_muB": 1.51}, "change_in_work_of_separation_eV_per_guest": {"r²SCAN+rVV10": 4.02, "rev-vdW-DF2": 3.87, "RPBE+D4": 3.99}, "at_this_coverage": {"r²SCAN+rVV10": {"J_m2": 0.74, "percent_of_the_clean_work": 219.0}}, "agreement": "The methods agree on the sign. In r²SCAN+rVV10, rev-vdW-DF2 and RPBE+D4 it raises the work of this parting, which isn't the easiest. They span 0.15 eV, or 4% of the largest."}}, "structure": {"about": "The lowest form at the interface, relaxed in r²SCAN+rVV10, in Å, from the guest outwards. The interface is normal to z.", "cell": [[8.655, 4.997, 0.0], [-8.655, 4.997, 0.0], [0.0, 0.0, 22.606]], "atoms": "Sc 0.00 0.00 0.00; C 1.44 0.00 2.26; C -1.46 0.00 2.26; C 0.71 1.26 2.28; C 0.71 -1.25 2.29; C -0.73 1.26 2.28; C -0.73 -1.25 2.29; Al -1.43 -2.49 -1.20; Al 1.43 -2.49 -1.20; Al -1.53 2.45 -1.19; Al 1.53 2.45 -1.18; Sc -2.91 -0.04 -1.30; Sc 2.91 -0.04 -1.30; C 2.88 0.00 2.29; C -2.91 0.00 2.28; C 1.44 -2.50 2.34; C 1.44 2.51 2.33; C -1.46 -2.50 2.33; C -1.46 2.51 2.33; Sc 0.01 1.58 -3.61; Al -1.41 -0.91 -3.58; Al 1.43 -0.91 -3.58; C 3.60 -1.25 2.32; C 3.60 1.25 2.32; C 2.87 -2.50 2.34; C 2.87 2.50 2.34; C -3.62 -1.25 2.32; C -3.62 1.25 2.32; C -2.90 -2.50 2.34; C 0.71 -3.75 2.37; C -2.90 2.50 2.34; C -0.73 -3.75 2.37; C 0.71 3.75 2.36; C -0.73 3.75 2.36; Al -2.88 1.62 -3.62; Al 2.89 1.62 -3.62; Al 0.01 -3.38 -3.62; Al -4.31 2.47 -1.23; Sc 0.00 4.95 -1.31; Al 4.32 2.47 -1.23; Al -1.45 4.08 -3.61; Al 1.46 4.08 -3.61; C 5.04 -1.25 2.35; C 5.04 1.25 2.35; C -5.06 -1.24 2.35; C -5.06 1.25 2.35; Al -4.34 -0.91 -3.62; Al 4.35 -0.91 -3.62; C 0.02 -0.08 5.75; Al -5.79 -0.08 -1.19; C -1.42 -0.08 5.74; Al 5.79 -0.08 -1.19; C 0.74 1.17 5.75; C 0.74 -1.33 5.76; Al -1.43 0.77 -6.01; Al 1.45 0.77 -6.00; C 5.76 0.00 2.36; C -2.14 1.17 5.74; Sc 0.01 -1.73 -6.00; C 0.02 2.41 5.76; C -5.78 0.00 2.36; C 2.18 1.16 5.76; C -2.14 -1.33 5.74; C 2.18 -1.33 5.76; C 0.02 -2.58 5.76; C -1.42 2.41 5.75; C 2.90 -0.08 5.76; C -1.42 -2.58 5.75; Al 0.01 3.25 -6.00; C -3.59 1.17 5.74; C 0.74 3.66 5.76; Al -2.87 -1.73 -6.01; C 2.90 2.41 5.76; Al 2.89 -1.73 -6.01; C -3.59 -1.33 5.74; C 2.90 -2.58 5.75; C 0.74 -3.83 5.76; Sc -5.77 1.60 -3.68; Sc 5.78 1.60 -3.68; C -2.14 3.66 5.76; C 2.18 3.66 5.76; C -4.31 -0.08 5.74; C 4.35 -0.08 5.76; Sc -2.88 3.26 -6.02; Sc 2.90 3.26 -6.02; Al -4.32 0.76 -6.02; Al 4.34 0.76 -6.02; C 0.02 4.91 5.76; C -4.31 2.41 5.75; C 7.20 0.00 2.38; C 4.35 2.42 5.75; C -7.22 0.00 2.37; C 5.07 1.17 5.75; C 5.07 -1.33 5.76; C -5.75 -0.08 5.75; Al 0.01 -0.07 -8.38; C -6.47 1.17 5.76; C 6.51 1.17 5.76; Al -1.43 2.42 -8.38; Al 1.45 2.42 -8.38; Sc -2.87 -0.07 -8.39; Sc 2.90 -0.07 -8.39; Al -1.43 -2.57 -8.38; Al 1.45 -2.57 -8.38; C 7.23 -0.08 5.76; Al -7.21 0.76 -6.02; Al 7.23 0.76 -6.02; Al 1.49 0.74 9.36; Al -1.45 0.73 9.37; Sc 0.02 -1.75 9.50; Sc 0.01 4.92 -8.39; Al -4.32 2.43 -8.39; Al 4.34 2.43 -8.39; Al 0.02 3.28 9.36; Al -2.87 -1.72 9.37; Al 2.90 -1.72 9.36; Al -5.76 -0.08 -8.39; Al 5.78 -0.08 -8.39; Al -4.28 0.73 9.37; Al 4.32 0.73 9.36; Sc -2.87 3.25 9.50; Sc 2.90 3.25 9.50; Sc 0.02 1.59 -10.72; Al -1.45 -0.90 -10.79; Al 1.48 -0.90 -10.79; Al -2.87 1.56 -10.79; Al 2.90 1.56 -10.79; Al 0.02 -3.44 -10.79; Al -1.40 4.10 -10.79; Al 1.44 4.10 -10.79; Al -4.29 -0.90 -10.79; Al 4.32 -0.90 -10.79; Al -7.22 0.74 9.36; Al 7.26 0.73 9.36; Sc -5.76 1.59 -10.73; Sc 5.79 1.59 -10.72"}, "run_times": ["r²SCAN+rVV10 stresses of the perfect crystal, for its lattice, in the DFT code (4 atoms): 7 s on 16 vCPUs (AMD EPYC).", "relaxations with the learned potential PET-MAD, which propose the guest's sites, 3 runs (108 to 136 atoms): 63 to 223 s each on 16 vCPUs (AMD EPYC, Intel Xeon).", "r²SCAN+rVV10 relaxation, 19 runs (108 to 136 atoms): 70 to 908 s each on 8 vCPUs (AMD EPYC, Intel Xeon).", "r²SCAN+rVV10 single point, with a search for lower electronic states, in the DFT code, 2 runs (108 atoms): 335 to 893 s each on 8 vCPUs (AMD EPYC).", "rev-vdW-DF2 stresses of the perfect crystal, for its lattice, in the DFT code (4 atoms): 7 s on 16 vCPUs (AMD EPYC).", "rev-vdW-DF2 single point, with a search for lower electronic states, in the DFT code, 2 runs (108 atoms): 183 to 263 s each on 8 vCPUs (AMD EPYC, Intel Xeon).", "RPBE+D4 stresses of the perfect crystal, for its lattice, in the DFT code (4 atoms): 8 s on 16 vCPUs (AMD EPYC).", "RPBE+D4 single point, with a search for lower electronic states, in the DFT code, 2 runs (108 atoms): 75 to 211 s each on 8 vCPUs (AMD EPYC).", "r²SCAN+rVV10 single point, with a search for lower electronic states, in the DFT code, 6 runs (136 atoms): 21 to 77 s each on one H200.", "rev-vdW-DF2 single point, with a search for lower electronic states, in the DFT code, 5 runs (136 atoms): 15 to 26 s each on one H200.", "RPBE+D4 single point, with a search for lower electronic states, in the DFT code, 5 runs (136 atoms): 15 to 23 s each on one H200."]}